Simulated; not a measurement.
{"material": "monolayer TiS₃ on Ni(100)", "family": "contacts to monolayer semiconductors", "design": {"channel": "TiS3", "contact": "Ni", "face": "(100)"}, "method": "r²SCAN+rVV10 with PAW at 420 eV and 0.1 eV of Gaussian smearing relaxes one sheet on a slab at least 6.5 Å thick, from a structure that the learned potential PET-MAD has chosen and relaxed. A metal's values are the mean of two thicknesses. The free sheet's band edges are HSE06's, with spin–orbit shifts from r²SCAN in VASP.", "check_against_measurements": {"summary": "Against published spectra of 18 monolayers on clean conductors (such as those of Bruix et al.), hole barriers were 0.20 eV off (root mean square, and 0.64 at worst), and the change from one channel to another 0.13 eV off, while three monolayer transistors' electron barriers (Xing et al. and Liu et al.) were 0.16 to 0.63 eV under the calculated ones. The change from one contact to another is much less sure: in those spectra it was 0.23 eV off, no better than predicting no change (0.20), and in devices, mostly of thicker flakes that were calculated as one sheet, it was 0.34 eV off against 0.42, a gain that rests on one laboratory's series, with only 5 of 14 large calculated changes measured at half their size or more. One more measured contact gave no result, as its relaxation didn't settle. A later comparison, with one spectrum each of MoSSe, WSSe, PtTe₂, phosphorene, arsenene and PbI₂ (such as that of Sakano et al.), was worse: their hole barriers were 0.38 eV off (0.73 for phosphorene), and a change of channel 0.41 eV, against 0.73 for predicting none. Beyond those, only the dichalcogenides of Mo and W, PtSe₂, InSe and GaSe were compared. The other properties, the metallic compounds and most of the other contacts weren't.", "properties": {"electron barrier": {"bar": "missed, with an error of 0.23 eV in a change of contact in spectra, against 0.20 for predicting no change, though it met the bar in devices and, over all the spectra, for a change of channel", "least_change_taken_as_resolved": "0.45 eV"}, "hole barrier": {"bar": "missed, with an error of 0.23 eV in a change of contact in spectra, against 0.20 for predicting no change, though it met the bar in devices and, over all the spectra, for a change of channel", "least_change_taken_as_resolved": "0.45 eV"}}, "failed": {"a barrier's change between two contacts, against spectra": "an error in a change of 0.23 eV, against a bar of 0.40 and 0.20 for predicting no change, though it beat that against devices"}}, "no_result": "The electrons did not reach self-consistency.", "run_times": ["starting structure from the learned potential PET-MAD, 2 runs (133 to 150 atoms): 165 to 180 s each on 16 vCPUs (AMD EPYC).", "r²SCAN+rVV10 relaxation in our DFT code, 2 runs (133 to 150 atoms): 2,495 to 3,566 s each on 60 vCPUs (AMD EPYC).", "a step, with no result, 2 runs: 3,531 to 4,587 s each on 60 vCPUs (AMD EPYC).", "r²SCAN+rVV10 single point in our DFT code, 2 runs (133 to 150 atoms): 5,377 to 9,148 s each on 60 vCPUs (AMD EPYC)."]}